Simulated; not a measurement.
{"step": "CH2C* → CH2* + C*", "face": "Ru(10-11)", "about": "Part of a network of reactions for the thermal atomic layer deposition of Ru on itself. The slab was cut from the crystal at rev-vdW-DF2's lattice (a = 2.711, c = 4.276 Å), and is 6.5 Å thick, with its lowest 50% of atoms held. In rev-vdW-DF2 its surface energy is 10% above that of the lowest face that was tried, (0001). In rev-vdW-DF2's tests of this slab with Cl, CO and an adatom, a finer k-mesh than the energies' moved an energy of adsorption by up to 0.02 eV (1.0%), a wider cell (where the site was the same) by 0.008 eV (0.4%), and more held layers by 0.09 eV (4.8%), where the percentages are of those energies' mean size.", "method": "Plane-wave PAW DFT in our DFT code. rev-vdW-DF2 made the structures and vibrations, from starts that learned potentials proposed, and r²SCAN+rVV10, optB88-vdW and RPBE are single points on those structures. optB88-vdW is close kin to rev-vdW-DF2, so their agreement shows little, and RPBE has no dispersion, so it binds large fragments too weakly. A star marks what is adsorbed. Each fragment is alone in its cell on a clean face, where a film that grows is crowded and rough. Energies are electronic, with no zero-point energy unless they say so. The slab is Ru56, with its lowest 28 atoms held, in a cell of 0.93 nm² by 22.5 Å, with a dipole correction. Its k-mesh is 2×2 shifted for structures and 3×3 for energies, which are extrapolated from a Gaussian smearing of 0.2 eV. Each energy had a search for lower electronic states. rev-vdW-DF2's also tested for a magnet, and the other methods have spin only where it found one. Wavenumbers are with the slab held still, so by the reduced mass the stretch of a bond to one of its atoms is too low, by up to about half where that atom is much the lighter. Reactants and products are each at their lowest found, and apart, from runs that aren't among those timed here. Atoms count as bonded within 1.22 times the sum of their covalent radii plus 0.1 Å, and hollows of different stacking aren't told apart.", "search": "The learned potential PET-MAD began 18 scans and 40 guesses with the bonds half made, and refined the lowest, which it also tried at 24 other places. Another learned potential climbed from 32 copies of the lowest tops. DFT tried 4 of the lowest paths, and a lower one may exist. Moves between sites and conformers are taken to be faster than the step. One calculator jumped between all these structures, which is the likely cause of any warning on its trajectory's energy.", "known_errors": ["Against 15 barriers of small molecules on Ru, Rh, Ir and NiAl, derived from measurements (three are those of functionals that match molecular beams, one of them RPBE), the mean absolute error was 0.41 eV (46% of the mean size) in rev-vdW-DF2, 0.50 (55%) in r²SCAN+rVV10, 0.35 (39%) in optB88-vdW and 0.16 (18%) in RPBE. On average rev-vdW-DF2 put the 7 from the gas 0.56 eV (77%) too low, the 5 splittings on the surface 0.29 eV (31%) too low and the 3 recombinations 0.28 eV (22%) too high. In rev-vdW-DF2, 29 differences between them of over 0.2 eV (0.87 on average) were 58% off, and 86% had the right sign. So rev-vdW-DF2 missed our pass mark (0.2 eV and 25%, with differences under 50% off and 85% right in sign). RPBE met it. Trends between faces are barely tested. No measured case had a halogen, a precursor or a large ligand, or was on Mo or a silicide.", "A random 162 steps were searched again on PET-MAD alone, about three times as hard and from another seed. In rev-vdW-DF2 its top was over 0.1 eV lower (about 14% of a typical barrier) in 24, and that much higher in 11. Only 10 of the lower ones were converged saddles that lead to the products, and those were at most 0.5 eV lower.", "As a test of the program alone, VASP made r²SCAN+rVV10 single points on the same structures for 1099 steps of smaller fragments without spin. Its barriers differed from our DFT code's by a mean 0.004 eV (0.6% of their mean size), and by at most 0.03."], "outcome": "The top is a saddle that was converged on DFT's forces, with a negative curvature along its mode. DFT relaxations from its two sides gave the structures before and after it. Those could stop at 0.05 eV/Å, so either may be a shelf and no true minimum.", "top_above_the_reactants_eV": {"rev-vdW-DF2": 1.12, "r²SCAN+rVV10": 1.13, "optB88-vdW": 1.19, "RPBE": 1.18, "range": "0.07 eV, 6% of their mean size (0.07 eV without RPBE)"}, "reaction_energy_eV": {"rev-vdW-DF2": -0.44, "r²SCAN+rVV10": -0.59, "optB88-vdW": -0.31, "RPBE": -0.33, "range": "0.28 eV, 67% of their mean size (0.28 eV without RPBE)", "signs": "agree"}, "rates": {"about": "By transition-state theory, at kT/h over the highest in free energy of the top and the two sides, with no tunnelling, diffusion or count of equivalent paths. Where two fragments meet, a constant is per site, and is to be multiplied by both coverages. The adsorbate's atoms vibrate harmonically on a rigid slab, with imaginary modes and those under 50 cm⁻¹ raised to that, which understates the entropy of what is loosely bound.", "°C": [200, 300, 400], "forward": {"rev-vdW-DF2_zero_point_change_to_the_top_eV": -0.11, "rev-vdW-DF2_prefactor_over_the_top_at_300_°C_per_s": "1.5e+13", "log10_rate_constant_per_s": {"rev-vdW-DF2": [2.4, 4.3, 5.7], "r²SCAN+rVV10": [2.2, 4.2, 5.6], "optB88-vdW": [1.5, 3.6, 5.1], "RPBE": [1.7, 3.7, 5.2], "range": [0.9, 0.7, 0.6], "range_without_RPBE": [0.9, 0.7, 0.6]}}, "backward": {"rev-vdW-DF2_zero_point_change_to_the_top_eV": 0.0, "rev-vdW-DF2_prefactor_over_the_top_at_300_°C_per_s": "2.4e+13", "log10_rate_constant_per_s": {"rev-vdW-DF2": [-3.3, -0.3, 1.8], "r²SCAN+rVV10": [-5.0, -1.8, 0.5], "optB88-vdW": [-2.7, 0.2, 2.2], "RPBE": [-2.8, 0.1, 2.1], "range": [2.3, 2.0, 1.7], "range_without_RPBE": [2.3, 2.0, 1.7]}}}, "in_rev-vdW-DF2": {"apart": {"CH2C*": "C to 4 Ru; C to 1 Ru", "CH2*": "C to 3 Ru; H to 1 Ru", "C*": "C to 5 Ru"}, "along_the_path": {"before": {"eV_against_the_top_on_the_structures_mesh": -1.15, "parting_C1–C2_Å": 1.43, "bonded": "C to 4 Ru; C to 1 Ru"}, "top": {"eV_against_the_top_on_the_structures_mesh": 0.0, "parting_C1–C2_Å": 1.96, "bonded": "C to 4 Ru; C to 3 Ru"}, "after": {"eV_against_the_top_on_the_structures_mesh": -1.49, "parting_C1–C2_Å": 3.17, "bonded": "C to 5 Ru; C to 3 Ru; H to 1 Ru"}}, "at_the_top": {"bonds_to_the_slab_Å": {"C1–Ru(s)": [2.04, 2.07, 2.09, 2.09], "C2–Ru(s)": [2.2, 2.24, 2.41]}, "own_bonds_Å": {"C2–H3": 1.1, "C2–H4": 1.1}, "bader_charge_e": -0.9, "bader_charges_e": {"C1": -0.66, "C2": -0.39, "H3": 0.07, "H4": 0.08}, "work_function_eV": {"clean": 5.2, "with_it": 4.93}, "d_band_centre_of_the_bonded_atoms_when_clean_eV": -1.38, "largest_move_of_a_slab_atom_Å": 0.08, "wavenumbers_cm-1": "432i 113 291 352 406 438 456 630 838 1302 2918 2957", "structure_Å": "C1 0.00 0.00 0.68; C2 1.77 -0.10 1.52; H3 1.74 -0.96 2.21; H4 1.66 0.81 2.14; Ru(s) 1.22 -1.34 -0.26; Ru(s) 1.21 1.42 -0.26; Ru(s) -1.44 -1.35 0.06; Ru(s) -1.43 1.39 0.06; Ru(s) 3.43 0.02 0.08"}}, "run_times": ["a search for a fragment's poses with the learned potential PET-MAD (60 atoms): 131 s on 16 vCPUs (Intel Xeon).", "a search for a step's saddles with the learned potential PET-MAD (60 atoms): 748 s on 16 vCPUs (Intel Xeon).", "rev-vdW-DF2 search for a saddle and its ends in our DFT code, with the learned potential PET-MAD choosing the steps, 2 runs (60 atoms): 794 to 881 s each on 16 vCPUs (Intel Xeon).", "rev-vdW-DF2 relaxation of a slab in our DFT code (56 atoms): 27 s on 16 vCPUs (AMD EPYC).", "rev-vdW-DF2 single point on a slab in our DFT code, with a search for lower electronic states, 3 runs (56 to 60 atoms): 19 to 241 s each on 16 vCPUs (AMD EPYC).", "r²SCAN+rVV10 single point on a slab in our DFT code, with a search for lower electronic states, 2 runs (56 to 60 atoms): 108 to 134 s each on 16 vCPUs (AMD EPYC).", "optB88-vdW single point on a slab in our DFT code, with a search for lower electronic states, 2 runs (56 to 60 atoms): 35 to 45 s each on 16 vCPUs (AMD EPYC).", "RPBE single point on a slab in our DFT code, with a search for lower electronic states, 2 runs (56 to 60 atoms): 34 to 65 s each on 16 vCPUs (AMD EPYC, Intel Xeon).", "searches for saddles and their ends with a learned potential, and not DFT (60 atoms): 17 s on one shared H100.", "rev-vdW-DF2 force constants of an adsorbate by finite differences in our DFT code (60 atoms): 764 s on 16 vCPUs (Intel Xeon)."]}